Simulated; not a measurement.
{"formula": "La3Ag", "space_group": "P4/mmm", "property": "electric field gradients and quadrupole couplings", "method": {"name": "r²SCAN", "program": "dft", "known_error": "In our tests on 74 crystals, none a known magnet or with a U, 83 quadrupole couplings lay typically 10% from the measured ones, but small ones can be far off, and in four salts with nearly degenerate d orbitals Fe's Mössbauer splittings were mostly 1.6 to 3 times too large."}, "notes": ["The gradients are for atoms at rest. Vzz is the tensor's principal value of largest size. A coupling is the size of eQVzz/h, for the isotope's tabulated quadrupole moment Q (Stone, IAEA, INDC(NDS)-0833, 2021). A site's number counts its element's sites in the structure's order.", "The gradients are those of the magnetic state, whose order, uneven filling of the orbitals or slight distortion can give a site a gradient or an asymmetry that the structure's symmetry forbids. Where it makes a site's atoms differ, the largest is given. An NQR line leaves out the hyperfine field of that order, which would split it."], "caution": "Some of these results are doubtful; see the notes after them.", "structure": {"cell": {"a": 3.822, "c": 8.832}, "sites": [["La", "1a", 0, 0, 0], ["La", "2h", 0.5, 0.5, 0.2871], ["Ag", "1b", 0, 0, 0.5]], "relaxed_in": "r²SCAN", "starting_structure": "a calculated one from the Alexandria database"}, "values": {"sites": {"La1": {"Vzz_1e21_V_per_m2": 5.2, "asymmetry": 0.0, "Vzz_axis": "along c", "isotope": "139La", "quadrupole_coupling_size_MHz": 25.9, "highest_NQR_line_MHz": 5.55}, "La2": {"Vzz_1e21_V_per_m2": 1.96, "asymmetry": 0.0, "Vzz_axis": "along c", "isotope": "139La", "quadrupole_coupling_size_MHz": 9.75, "highest_NQR_line_MHz": 2.09}, "Ag": {"Vzz_1e21_V_per_m2": -3.29, "asymmetry": 0.0}}}, "ground_state": {"method": "r²SCAN", "program": "dft", "energy_above_hull_meV_per_atom": 20, "magnetic_order": "ferromagnetic", "kind_of_order_is_decided_in_this_method": false}, "notes_on_the_results": {"notes": ["At Ag, a coarser mesh of k-points may change the gradient by up to a quarter, or by 0.04 × 10²¹ V/m² where it is small.", "The remaining notes are on the crystal's structure and ground state.", "The magnetic order is undecided, since the lowest states are too close to rank with confidence. DFT often gives a metal weak moments that the real one lacks, so this one's may not be real."]}, "run_times": {"this_property": ["r²SCAN single point with electric field gradients, 2 runs (4 atoms, spin-polarised): 36 s (3,072 k-points) and 91 s (7,938 k-points) on 16 vCPUs (AMD EPYC)."]}}